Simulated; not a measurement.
{"formula": "Pu2TcAu", "space_group": "P4/mmm", "property": "plasma frequency and Fermi velocity", "method": {"name": "r²SCAN", "program": "The DFT code and BoltzTraP2 26.3.1", "known_error": "In our tests on 28 metals, its plasma frequencies missed the measured ones by 13% in the median and were mostly too high, most of all in the magnets Fe and FeSn, at 1.7 and 2.6 times the measured."}, "notes": ["BoltzTraP2 interpolated the bands from 544 irreducible k-points. The sums over the Fermi surface are at 300 K, without spin–orbit coupling. The plasma frequency is Drude's, unscreened. All electrons are taken to have one mean free path λ, which isn't calculated. Correlations that make electrons heavier are left out.", "In reality an actinide's 5f bands are much changed by spin–orbit coupling and by correlation, which are left out, so these figures are only a rough guide wherever those bands reach the Fermi level.", "These are the figures of the magnetic order that is given, and can change much with that order.", "The remaining notes are on the crystal's structure and ground state.", "A partly filled 5f shell has several states in r²SCAN, and a calculation can end in one that is up to 0.1 eV per atom above the lowest, with another gap and another ranking of the magnetic orders. In our tests, r²SCAN's volumes for metals with moments on plutonium ran from 6% too small to 10% too large.", "The ground state's moments on plutonium are the spins alone, without the orbital moments that spin–orbit coupling brings. The real moments on plutonium, and their order, may be quite different, and in many such metals they vanish.", "DFT can miss strong correlation in the 5f bands of plutonium, so the real states at the Fermi level may be quite different.", "r²SCAN can give a metal moments that are too large, or that the real one lacks, and can choose the wrong order."], "caution": "The crystal's structure or ground state is in some doubt; see the notes after the results.", "values": {"plasma_frequency_eV": 3.78, "rms_fermi_velocity_1e5_m_per_s": 3.0, "resistivity_times_mean_free_path_1e-16_ohm_m2": 13.6, "lowest_plasma_frequency_eV": 3.28, "highest_plasma_frequency_eV": 4.0, "resistivity_times_mean_free_path_along_best_axis_1e-16_ohm_m2": 12.1, "resistivity_times_mean_free_path_along_worst_axis_1e-16_ohm_m2": 18.3, "spin_polarisation_of_current_percent": -27}, "structure": {"cell": {"a": 3.247, "c": 8.146}, "sites": [["Pu", "2g", 0, 0, 0.2273], ["Tc", "1c", 0.5, 0.5, 0], ["Au", "1d", 0.5, 0.5, 0.5]], "relaxed_in": "r²SCAN", "starting_structure": "a calculated one from the Alexandria database"}, "ground_state": {"method": "r²SCAN", "program": "dft", "energy_above_hull_meV_per_atom": 39, "magnetic_order": "ferrimagnetic"}, "notes_on_the_results": {"notes": ["The plasma frequency is 4.00 eV in the ab plane and 3.28 along c, with a root mean square of 3.78.", "The resistivity times λ is 12.1 × 10⁻¹⁶ Ω m² in the ab plane and 18.3 along c, with a harmonic mean of 13.6.", "The mean plasma frequency is 2.28 eV for the majority spin and 3.01 eV for the minority spin, which add in squares. In these sums the two spins have 1.15 and 0.15 states per eV and atom, with root-mean-square velocities of 1.93 and 7.00 × 10⁵ m/s. With one relaxation time, the current's spin polarisation is 27%, in favour of the minority spin.", "The remaining notes are on the crystal's structure and ground state.", "Spin–orbit coupling takes the ground state's density of states at the Fermi level from 1.27 to 1.65 per eV per atom. So large a change may come from a sharp peak, and is then unreliable."]}, "run_times": {"this_property": ["r²SCAN single point with band energies, 5 runs (4 atoms, 2,400 k-points, spin-polarised): from 34 s to 59 s (both of those: bands at 320 k-points) on 16 vCPUs (Intel Xeon), summing to 3.8 min.", "BoltzTraP2, band interpolation and Boltzmann transport, 3 runs (4 atoms, 12 bands): from 13 s (92 irreducible k-points) to 16 s (544 irreducible k-points) on 4 vCPUs (AMD EPYC), summing to 44 s.", "Together these used 63 vCPU-minutes."]}}